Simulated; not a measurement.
{"formula": "NbSn", "space_group": "P2_13", "property": "Bader charges", "method": {"name": "r²SCAN, with Bader's analysis of the density", "program": "our DFT code", "known_error": "In our tests on over 100 crystals, our DFT code's and VASP's mean charges of an element differed by 0.01 e in the median, and by about 0.3 e at most, in perchlorates, where our DFT code's match a calculation with all the electrons."}, "notes": ["A Bader charge is not an oxidation state: in a salt it's usually smaller, and in an alloy it also counts how the atoms share the space.", "Our own script averages the atoms' charges, and gives any maximum of the density on a bond between two like atoms of a non-metal or metalloid to those atoms.", "Electrons between the atoms, as in an electride, count as an atom's unless the density has a maximum there.", "The values leave out spin–orbit coupling."], "structure": {"cell": {"a": 5.446}, "sites": [["Nb", "4a", 0.1106, 0.1106, 0.1106], ["Sn", "4a", 0.4036, 0.4036, 0.4036]], "relaxed_in": "r²SCAN", "starting_structure": "a calculated one from the Alexandria database"}, "values": {"mean_charges_e": {"Nb": 0.65, "Sn": -0.65}, "mean_basin_volumes_Å3": {"Nb": 17.5, "Sn": 22.8}}, "ground_state": {"method": "r²SCAN", "program": "our DFT code", "energy_above_hull_meV_per_atom": 57, "magnetic_order": "none"}, "run_times": {"this_property": ["Our DFT code, r²SCAN single point with Bader charges (8 atoms, 9×9×9 k-mesh): 31 s on 4 vCPUs (AMD EPYC)."]}}